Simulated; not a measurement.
{"formula": "NiNpSn2O8", "space_group": "Cmmm", "property": "relaxed structure and formation energy", "method": {"name": "r²SCAN+U (U = 2.4 eV on Ni)", "program": "dft", "known_error": "On oxides and halides with a U in our tests, it missed measured formation enthalpies by 0.03 eV per atom and volumes by 1% on average."}, "notes": ["A learned potential took the relaxation's first steps, and DFT finished it. No distortion of lower symmetry was looked for, except any that an order of spins or orbitals brings, so the crystal may be unstable against one.", "The values with spin–orbit coupling rest on a further run, with no atom moved and the spins started along c. All the others leave it out. With Pa to Cm we haven't tested the coupling's effect on the formation energy against measurement, and it can differ much between functionals and between programs.", "The hull is built from a list of measured and predicted phases of these elements, in the same method. Most of those were relaxed by a learned potential and then loosely by DFT, which in a few left the potential's cell as it was.", "The energies of the metals with a U, and of O₂, F₂ and Cl₂, each have a shift that is fitted to measured formation enthalpies.", "A label such as O1 counts that element's sites, in the structure's order.", "Our list of phases has no other structure of this formula, so none was compared.", "A partly filled 5f shell has several states in r²SCAN, and a calculation can end in one that is up to 0.1 eV per atom above the lowest, with another gap and another ranking of the magnetic orders.", "The moments on neptunium are the spins alone, without the orbital moment, which opposes the spin and is usually as large or larger. The real moments on neptunium, and their order, may be quite different, or they may vanish.", "Neptunium has no stable isotope, so this crystal is radioactive.", "Its gap is called direct or indirect in the zone of the magnetic cell, which is twice as large as the crystal's primitive cell and folds its bands. r²SCAN puts the filled 5f levels of neptunium too high and the empty ones too low, so the real gap may be much wider than r²SCAN's, as it was by 1.5 to 2 eV in our tests of three dioxides.", "With spin–orbit coupling a gap in r²SCAN+U is usually too narrow, so it needn't be nearer the real one than the gap without.", "r²SCAN+U can choose the wrong magnetic order, or give one to a crystal that really has none."], "structure": {"cell": {"a": 6.885, "b": 6.899, "c": 6.265}, "sites": [["Ni", "2a", 0, 0, 0], ["Np", "2d", 0, 0, 0.5], ["Sn", "4l", 0, 0.5, 0.2402], ["O", "4i", 0, 0.303, 0], ["O", "4j", 0, 0.313, 0.5], ["O", "8o", 0.1942, 0, 0.2586]], "relaxed_in": "r²SCAN+U (U = 2.4 eV on Ni)", "before_relaxation": {"source": "a calculated one from the Alexandria database", "space_group": "Cmmm", "cell": {"a": 6.979, "b": 6.987, "c": 6.326}, "sites": [["Ni", "2a", 0, 0, 0], ["Np", "2d", 0, 0, 0.5], ["Sn", "4l", 0, 0.5, 0.2407], ["O", "4i", 0, 0.303, 0], ["O", "4j", 0, 0.3121, 0.5], ["O", "8o", 0.1929, 0, 0.2598]]}}, "values": {"formation_energy_eV_per_atom": -2.181, "energy_above_hull_meV_per_atom": 47, "band_gap_eV": 1.84, "gap_is_direct": true, "least_direct_gap_eV": 1.84, "density_g_per_cm3": 7.38, "volume_Å3_per_atom": 12.4, "magnetic_order": "antiferromagnetic", "kind_of_order_is_decided_in_this_method": true, "net_moment_μB_per_formula_unit": 0.0, "formation_energy_with_spin_orbit_eV_per_atom": -2.202, "band_gap_with_spin_orbit_eV": 1.7, "dimensions_of_bonding": 3, "is_polar": false, "nearest_neighbours_Å": {"Np–O": 2.02, "Sn–O": 2.03, "Ni–O": 2.09}, "neighbours": {"Ni": "6 O (2 at 2.09 and 4 at 2.10 Å) [NiO₆ octahedron, angles 79 to 101°]", "Np": "6 O (4 at 2.02 and 2 at 2.16 Å) [NpO₆ octahedron, angles 83 to 97°]", "Sn": "6 O (2 at 2.03, 2 at 2.08 and 2 at 2.11 Å) [SnO₆ octahedron, angles 77 to 100°]", "O1": "2 Sn at 2.03 Å and 1 Ni at 2.09 Å", "O2": "2 Sn at 2.08 Å and 1 Np at 2.16 Å", "O3": "1 Np at 2.02 Å, 1 Ni at 2.10 Å and 1 Sn at 2.11 Å"}, "shortest_distances_of_other_pairs_Å": {"Sn–Sn": 3.01, "Ni–Np": 3.13, "Ni–Sn": 3.76, "Np–Sn": 3.81}, "lowest_mixture_of_other_formulas": [{"formula": "SnO2", "space_group": "P4_2/mnm", "share_of_atoms": 0.5, "formation_energy_eV_per_atom": -1.968, "structure_is_from": "the Materials Project"}, {"formula": "NiNpO4", "space_group": "P2_1/c", "share_of_atoms": 0.5, "formation_energy_eV_per_atom": -2.489, "structure_is_from": "Alexandria"}], "energy_above_that_mixture_meV_per_atom": 47}, "notes_on_the_results": {"notes": ["Through its 6 O, Ni shares edges with 2 Np, and corners with 8 Sn. Through its 6 O, Np shares edges with 2 Ni, and corners with 8 Sn. Through its 6 O, Sn shares edges with 2 Sn, and corners with 4 Ni and 4 Np.", "The formation energy is relative to Ni's fitted energy, α-Np, grey Sn and O₂'s fitted energy.", "Occupations of the d shells' natural orbitals, out of 1 for each spin, with U = 2.4 eV on Ni: Ni, majority 1.00 × 2, 0.99 × 3 and minority 1.00 × 2, 0.99, 0.14, 0.13."]}, "run_times": {"relaxation_and_ground_state": ["The learned potential PET-OMat, first guess at the structure, which DFT may not use (12 atoms): 16 s on 4 vCPUs (Intel Xeon).", "r²SCAN+U single point, 13 runs: from 10 s (12 atoms, 72 k-points, spin-polarised, light settings) to 58 s (24 atoms, 32 k-points, spin-polarised, light settings) on 4 vCPUs, summing to 7.3 min.", "r²SCAN+U single point, 10 runs (spin-polarised): from 11 s (12 atoms, 72 k-points, light settings) to 43 s (24 atoms, 128 k-points) on 16 vCPUs, summing to 4.3 min.", "r²SCAN+U relaxation (12 atoms, 72 k-points, spin-polarised, 6 steps): 41 s on 16 vCPUs (Intel Xeon).", "r²SCAN+U single point with band energies, 3 runs (24 atoms, spin-polarised): from 11 s (24 k-points, bands at 14 k-points) to 86 s (128 k-points, bands at 94 k-points) on 16 vCPUs, summing to 2.5 min.", "r²SCAN+U+SOC single point with band energies, 2 runs (24 atoms, 24 k-points): 2.5 min (bands at 14 k-points) and 17 min (with a search for the band edges over many further k-points) on 16 vCPUs (Intel Xeon).", "Together these used 7.7 vCPU-hours."]}}